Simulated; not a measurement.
{"formula": "Lu2WO6", "space_group": "P2/c", "property": "electric field gradients and quadrupole couplings", "method": {"name": "r²SCAN", "program": "dft", "known_error": "In our tests on 74 crystals, 83 quadrupole couplings of various elements lay typically 10% from the measured ones, and within 25% four times in five, though small ones can be far off."}, "notes": ["The gradients are for atoms at rest. Vzz is the tensor's principal value of largest size. A coupling is the size of eQVzz/h, for the isotope's tabulated quadrupole moment Q (Stone, IAEA, INDC(NDS)-0833, 2021). A site's number counts its element's sites in the structure's order.", "Spin–orbit coupling is left out, which can move the gradients at and beside Lu and W. In our tests it moved some heavy elements' by next to nothing, and Bi's in Bi₂Se₃ by over half.", "We haven't compared a gradient at W with measurement, so the known error doesn't cover it.", "The remaining notes are on the crystal's structure and ground state.", "In a wide-gap oxide of Ti, V, Nb, Ta, Mo or W, the gap in r²SCAN is typically 0 to 15% below the measured edge of absorption, by our tests.", "With spin–orbit coupling a gap in r²SCAN is usually too narrow, so it needn't be nearer the real one than the gap without."], "caution": "Some of these results are doubtful; see the notes after them.", "values": {"sites": {"Lu1": {"Vzz_1e21_V_per_m2": -8.45, "asymmetry": 0.84, "isotope": "175Lu", "quadrupole_coupling_size_MHz": 713, "highest_NQR_line_MHz": 141}, "Lu2": {"Vzz_1e21_V_per_m2": 13.1, "asymmetry": 0.73, "isotope": "175Lu", "quadrupole_coupling_size_MHz": 1103, "highest_NQR_line_MHz": 223}, "Lu3": {"Vzz_1e21_V_per_m2": 6.71, "asymmetry": 0.71, "isotope": "175Lu", "quadrupole_coupling_size_MHz": 566, "highest_NQR_line_MHz": 115}, "W": {"Vzz_1e21_V_per_m2": -27.3, "asymmetry": 0.33}, "O1": {"Vzz_1e21_V_per_m2": -2.48, "asymmetry": 0.52, "Vzz_axis": "at 79° to its shortest bond (to W)", "isotope": "17O", "quadrupole_coupling_size_MHz": 1.53, "highest_NQR_line_MHz": 0.44}, "O2": {"Vzz_1e21_V_per_m2": -3.05, "asymmetry": 0.3, "Vzz_axis": "at 80° to its shortest bond (to W)", "isotope": "17O", "quadrupole_coupling_size_MHz": 1.89, "highest_NQR_line_MHz": 0.556}, "O3": {"Vzz_1e21_V_per_m2": 4.04, "asymmetry": 0.74, "Vzz_axis": "at 18° to its shortest bond (to W)", "isotope": "17O", "quadrupole_coupling_size_MHz": 2.5, "highest_NQR_line_MHz": 0.691}, "O4": {"Vzz_1e21_V_per_m2": -3.61, "asymmetry": 0.61, "Vzz_axis": "at 88° to its shortest bond (to W)", "isotope": "17O", "quadrupole_coupling_size_MHz": 2.23, "highest_NQR_line_MHz": 0.63}, "O5": {"Vzz_1e21_V_per_m2": 3.71, "asymmetry": 0.81, "Vzz_axis": "at 18° to its shortest bond (to W)", "isotope": "17O", "quadrupole_coupling_size_MHz": 2.29, "highest_NQR_line_MHz": 0.626}, "O6": {"Vzz_1e21_V_per_m2": -3.63, "asymmetry": 0.79, "Vzz_axis": "at 88° to its shortest bond (to W)", "isotope": "17O", "quadrupole_coupling_size_MHz": 2.25, "highest_NQR_line_MHz": 0.615}}}, "structure": {"cell": {"a": 7.536, "b": 5.258, "c": 11.195, "beta": 104.74}, "sites": [["Lu", "2e", 0, 0.1833, 0.25], ["Lu", "2f", 0.5, 0.2395, 0.25], ["Lu", "4g", 0.2962, 0.3167, 0.9213], ["W", "4g", 0.2213, 0.2439, 0.6132], ["O", "4g", 0.012, 0.1421, 0.8863], ["O", "4g", 0.1326, 0.3466, 0.4499], ["O", "4g", 0.2105, 0.4826, 0.229], ["O", "4g", 0.2894, 0.0362, 0.7744], ["O", "4g", 0.3476, 0.0332, 0.0696], ["O", "4g", 0.4396, 0.4588, 0.6041]], "relaxed_in": "r²SCAN", "starting_structure": "a measured one from the Crystallography Open Database"}, "ground_state": {"method": "r²SCAN", "program": "dft", "energy_above_hull_meV_per_atom": 0, "magnetic_order": "none"}, "notes_on_the_results": {"notes": ["By Löwdin's projections, O3's p orbital along the axis of Vzz holds 1.58 electrons, and the two across it 1.70 each on average; O5's p orbital along the axis of Vzz holds 1.57 electrons, and the two across it 1.68 each on average; O6's p orbital along the axis of Vzz holds 1.72 electrons, and the two across it 1.64 each on average. These counts move charge from anions to cations, so they compare only between sites with like neighbours, and to about 0.03 electron. So small an imbalance says little about the gradient.", "Where the asymmetry is near 1, Vzz's sign and axis say little.", "The remaining notes are on the crystal's structure and ground state.", "Learned potentials relaxed some other structures of this formula and put them higher, and DFT didn't calculate them, so one may still be lower.", "The ground state's band edges weren't searched for again with spin–orbit coupling, so its gap with that may be too wide."]}, "run_times": {"this_property": ["r²SCAN single point with electric field gradients (36 atoms, 96 k-points): 13 s on 16 vCPUs (AMD EPYC).", "r²SCAN single point (36 atoms, 96 k-points): 21 s on 16 vCPUs (AMD EPYC).", "Together these used 9.1 vCPU-minutes."]}}